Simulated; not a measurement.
{"formula": "SrSnO3", "space_group": "R-3c", "property": "electric field gradients and quadrupole couplings", "method": {"name": "r²SCAN", "program": "dft", "known_error": "In our tests on 74 crystals, 83 quadrupole couplings of various elements lay typically 10% from the measured ones, and within 25% four times in five, though small ones can be far off."}, "notes": ["The gradients are for atoms at rest. Vzz is the tensor's principal value of largest size. A coupling is the size of eQVzz/h, for the isotope's tabulated quadrupole moment Q (Stone, IAEA, INDC(NDS)-0833, 2021).", "Spin–orbit coupling is left out, which can move the gradients at and beside Sn. In our tests it moved some heavy elements' by next to nothing, and Bi's in Bi₂Se₃ by over half.", "The remaining notes are on the crystal's structure and ground state.", "The gap in r²SCAN is typically 20 to 30% too narrow, by our tests."], "values": {"sites": {"Sr": {"Vzz_1e21_V_per_m2": 4.54, "asymmetry": 0.0, "isotope": "87Sr", "quadrupole_coupling_size_MHz": 33.5, "highest_NQR_line_MHz": 5.59}, "Sn": {"Vzz_1e21_V_per_m2": 1.2, "asymmetry": 0.0}, "O": {"Vzz_1e21_V_per_m2": 9.32, "asymmetry": 0.04, "Vzz_axis": "towards a neighbouring Sn", "isotope": "17O", "quadrupole_coupling_size_MHz": 5.77, "highest_NQR_line_MHz": 1.73}}}, "measured": ["Measured on SrSnO3 (Pnma): field gradient asymmetry 0.73 (for Sr, by nuclear magnetic resonance).", "Measured on SrSnO3 (Pnma): quadrupole coupling 31.6 MHz (for Sr, for ⁸⁷Sr, by nuclear magnetic resonance)."], "structure": {"cell": {"a": 5.75, "c": 13.9}, "sites": [["Sr", "6a", 0, 0, 0.25], ["Sn", "6b", 0, 0, 0], ["O", "18e", 0.4389, 0, 0.25]], "relaxed_in": "r²SCAN", "starting_structure": "a calculated one from the Open Quantum Materials Database"}, "ground_state": {"method": "r²SCAN", "program": "dft", "energy_above_hull_meV_per_atom": 0, "magnetic_order": "none"}, "notes_on_the_results": {"notes": ["Among the atoms of O, Vzz lies along 3 different directions.", "By Löwdin's projections, O's p orbital along the axis of Vzz holds 1.54 electrons, and the two across it 1.78 each on average. These counts move charge from anions to cations, so they compare only between sites with like neighbours, and to about 0.03 electron. In our tests such counts followed large changes of a gradient, but not always those of about 10%."]}, "run_times": {"this_property": ["r²SCAN single point with electric field gradients (10 atoms, 7×7×7 k-mesh): 8 s on 4 vCPUs (AMD EPYC).", "r²SCAN single point (10 atoms, 7×7×7 k-mesh): 9 s on 4 vCPUs (AMD EPYC).", "Together these used 68 vCPU-seconds."]}}